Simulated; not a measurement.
{"material": "amorphous Zr₀.₆La₀.₄O₁.₈ on Si₃Ge", "family": "amorphous insulators on silicon, germanium and other cubic channels", "design": {"channel": "Si3Ge", "host": "Zr", "guest": "La", "share": 0.4, "nitrogen": 0}, "what": "one periodic stack of amorphous Zr₀.₆La₀.₄O₁.₈ and Si₃Ge(001), with two interfaces", "formula": "La16Zr24Ge24O88Si64", "method": "A stack is periodic, with two abrupt interfaces on Si₃Ge(001), and has no native oxide, interlayer, hydrogen or fixed charge. The insulator has just enough extra anions to take the electrons of the faces' cut bonds. The channel is an unstrained, ordered cell of eight atoms, and not a random alloy. The insulator was melted and quenched between the faces by the learned potential PET-MAD, with every mass set to 25 u, under restraints that keep the channel whole, its back bonds free of anions, the anions apart and the film unpolarised. Then r²SCAN relaxed it for up to about eight steps at one k-point, with the channel's inner planes held, and lined up the two sides by the potentials at their atoms. The insulator's edges are medians over 6 cells of the glass alone, which PET-MAD quenched and r²SCAN relaxed. They are from PBE0 with 1/ε∞ of exact exchange, in one snapshot of PET-MAD's zero-point and 300 K vibrations. The channel's edges are HSE06's at r²SCAN's lattice, with the valence edge raised as spin–orbit coupling raises r²SCAN's. The code is our DFT code, but for the channel's lattice and spin–orbit shift and the glass's ε∞, which are VASP's.", "check_against_measurements": {"summary": "This method failed its check, against internal photoemission from one group on 12 channels and photoemission from seven groups on silicon. Between channels, a change in the insulator's conduction edge over the channel's valence edge was 0.68 eV off (root mean square), where 0.5 was allowed and predicting no change gives 0.70. A change of insulator was 0.69 eV off for electrons, against 0.64, and 0.87 for holes, against 0.92. Without silica, both were about twice as far off as predicting no change. Against internal photoemission, the conduction edges of insulators other than silica lay 0.5 eV too low on silicon, on average, and 0.5 eV too high on germanium. Barriers for holes were 0.7 eV too high on average, and Al₂O₃'s and HfO₂'s on silicon 0.9 to 2.3 eV too high. Nine of the alloy channels weren't compared, SiGe among them. The channel's gap, which the barrier for electrons subtracts, is unchecked, as are the density, the permittivity and the bonds.", "properties": {}}, "caveats": ["The potential feels no long-range field, and it sets where the ions near the interface end up, and so the interface's dipole. Melting eight pairs again in r²SCAN moved their mean barriers by up to 0.7 eV, and the standard errors leave that out.", "A stack has a gap if r²SCAN gives it over 0.3 eV at its one k-point. The others are averaged in, and the mean is unsound if they are the majority.", "By our own rule, a cell is partly crystallised if its cations' strongest Bragg peak is over half a perfect crystal's. Glassy ones have 0.15 to 0.4 of it, and some lie between.", "The hybrid's gaps of these glasses can miss those of real films by about 2 eV either way. Silica's is 9.9 eV against a measured 8.9 (Afanas'ev and Stesmans, 2000)."], "against_photoemission": "This very pair wasn't compared. In the check's ZrO₂ on Si, the insulator's conduction edge over the channel's valence edge is 0.57 eV below the median of 3 series of measurements (whose values span 1.0 eV), and the barrier for holes is 0.30 eV above the median of 3 series of measurements (whose values span 0.6 eV). This design may miss by another amount.", "this_stack": {"electron_barrier_ev": null, "hole_barrier_ev": null, "r2scan_gap_at_one_k_point_ev": 0.34}, "mean_of_all_stacks": {"electron_barrier_ev": null, "hole_barrier_ev": null, "percent_with_a_gap": 100.0}, "partly_crystallised": false, "strongest_bragg_peak_of_the_cations": 0.42, "mean_atom_of_the_channel_faces": {"bonds_to_insulator_anions": 1.875, "bonds_to_insulator_cations": 0.0, "bonds_along_the_face": 0.125, "share_with_under_four_bonds": 0.0}, "largest_force_left_ev_angstrom": 0.054, "quench_ps": 13.8, "structure_from_learned_potential": {"lattice_angstrom": [[10.99, 0.0, 0.0], [0.0, 10.99, 0.0], [0.0, 0.0, 32.258]], "sites_fractional": [["Si", 0.9786, 0.9745, 0.4257], ["Si", 0.2776, 0.2792, 0.432], ["Si", 0.9811, 0.4849, 0.4263], ["Si", 0.2967, 0.7934, 0.4269], ["Si", 0.4497, 0.9622, 0.4257], ["Si", 0.7814, 0.2681, 0.4293], ["Si", 0.4795, 0.4952, 0.4346], ["Si", 0.7672, 0.7665, 0.4224], ["Ge", 0.1283, 0.3738, 0.3863], ["Si", 0.3741, 0.1302, 0.3867], ["Ge", 0.1293, 0.8704, 0.3855], ["Si", 0.3807, 0.6311, 0.3863], ["Ge", 0.6223, 0.3745, 0.3907], ["Si", 0.8815, 0.1274, 0.3844], ["Ge", 0.6159, 0.8767, 0.3847], ["Si", 0.8787, 0.6257, 0.3822], ["Si", 0.0044, 0.2502, 0.3413], ["Ge", 0.2497, 0.0053, 0.3417], ["Si", 0.0031, 0.7491, 0.3405], ["Ge", 0.2517, 0.5047, 0.3425], ["Si", 0.5021, 0.2503, 0.3433], ["Ge", 0.7494, 0.0039, 0.3418], ["Si", 0.5002, 0.7481, 0.3405], ["Ge", 0.7461, 0.4982, 0.3424], ["Si", 0.1236, 0.1264, 0.2981], ["Si", 0.3764, 0.3736, 0.2981], ["Si", 0.1236, 0.6264, 0.2981], ["Si", 0.3764, 0.8736, 0.2981], ["Si", 0.6236, 0.1264, 0.2981], ["Si", 0.8764, 0.3736, 0.2981], ["Si", 0.6236, 0.6264, 0.2981], ["Si", 0.8764, 0.8736, 0.2981], ["Si", 0.9986, 0.0014, 0.2565], ["Si", 0.2514, 0.2486, 0.2565], ["Si", 0.9986, 0.5014, 0.2565], ["Si", 0.2514, 0.7486, 0.2565], ["Si", 0.4986, 0.0014, 0.2565], ["Si", 0.7514, 0.2486, 0.2565], ["Si", 0.4986, 0.5014, 0.2565], ["Si", 0.7514, 0.7486, 0.2565], ["Ge", 0.1236, 0.3736, 0.2139], ["Si", 0.3764, 0.1264, 0.2139], ["Ge", 0.1236, 0.8736, 0.2139], ["Si", 0.3764, 0.6264, 0.2139], ["Ge", 0.6236, 0.3736, 0.2139], ["Si", 0.8764, 0.1264, 0.2139], ["Ge", 0.6236, 0.8736, 0.2139], ["Si", 0.8764, 0.6264, 0.2139], ["Si", 0.9986, 0.2486, 0.1703], ["Ge", 0.2514, 0.0014, 0.1703], ["Si", 0.9986, 0.7486, 0.1703], ["Ge", 0.2514, 0.5014, 0.1703], ["Si", 0.4986, 0.2486, 0.1703], ["Ge", 0.7514, 0.0014, 0.1703], ["Si", 0.4986, 0.7486, 0.1703], ["Ge", 0.7514, 0.5014, 0.1703], ["Si", 0.1236, 0.1264, 0.1278], ["Si", 0.3764, 0.3736, 0.1278], ["Si", 0.1236, 0.6264, 0.1278], ["Si", 0.3764, 0.8736, 0.1278], ["Si", 0.6236, 0.1264, 0.1278], ["Si", 0.8764, 0.3736, 0.1278], ["Si", 0.6236, 0.6264, 0.1278], ["Si", 0.8764, 0.8736, 0.1278], ["Si", 0.0018, 0.9939, 0.0841], ["Si", 0.2466, 0.2506, 0.0863], ["Si", 0.0004, 0.5005, 0.0837], ["Si", 0.2498, 0.7485, 0.0837], ["Si", 0.4975, 0.9988, 0.0864], ["Si", 0.7556, 0.2475, 0.0872], ["Si", 0.506, 0.4997, 0.0879], ["Si", 0.7498, 0.7517, 0.0848], ["Ge", 0.1191, 0.3649, 0.0389], ["Si", 0.3745, 0.1266, 0.0462], ["Ge", 0.1199, 0.8645, 0.0366], ["Si", 0.3899, 0.6258, 0.0456], ["Ge", 0.6376, 0.3789, 0.0459], ["Si", 0.8716, 0.1206, 0.0441], ["Ge", 0.6157, 0.8727, 0.041], ["Si", 0.8787, 0.6319, 0.0423], ["Si", 0.0045, 0.2155, 0.998], ["Ge", 0.2444, 0.0172, 0.9976], ["Si", 0.9773, 0.7501, 0.992], ["Ge", 0.3026, 0.4607, 0.0065], ["Si", 0.5054, 0.2527, 0.0099], ["Ge", 0.7117, 0.0318, 0.999], ["Si", 0.5201, 0.7287, 0.9967], ["Ge", 0.7469, 0.5167, 0.9964], ["O", 0.6039, 0.1957, 0.6668], ["O", 0.4902, 0.8387, 0.7247], ["O", 0.9359, 0.2302, 0.9545], ["O", 0.723, 0.7169, 0.4662], ["O", 0.0234, 0.8351, 0.8037], ["O", 0.3299, 0.2615, 0.8536], ["Zr", 0.7819, 0.4325, 0.7707], ["O", 0.7356, 0.0119, 0.9453], ["O", 0.2545, 0.7252, 0.817], ["La", 0.4627, 0.4984, 0.6184], ["La", 0.7313, 0.2364, 0.92], ["O", 0.4499, 0.6923, 0.6578], ["La", 0.6852, 0.6992, 0.8241], ["O", 0.8683, 0.8733, 0.4355], ["O", 0.3364, 0.1456, 0.6785], ["O", 0.9768, 0.2432, 0.5106], ["Zr", 0.8085, 0.202, 0.5328], ["O", 0.0787, 0.2178, 0.8466], ["O", 0.7753, 0.1939, 0.6066], ["O", 0.5764, 0.3698, 0.8903], ["La", 0.0758, 0.0904, 0.9083], ["O", 0.7068, 0.7069, 0.6835], ["O", 0.4736, 0.7762, 0.9524], ["La", 0.0621, 0.6216, 0.7786], ["O", 0.8204, 0.3847, 0.5463], ["O", 0.3108, 0.9716, 0.5428], ["O", 0.9666, 0.5605, 0.5773], ["O", 0.1631, 0.2778, 0.5721], ["O", 0.2455, 0.96, 0.7511], ["Zr", 0.6098, 0.6879, 0.5181], ["O", 0.2969, 0.5383, 0.9588], ["O", 0.0804, 0.8156, 0.5393], ["O", 0.0484, 0.6481, 0.8676], ["O", 0.9158, 0.8494, 0.6037], ["O", 0.23, 0.6857, 0.7379], ["Zr", 0.2691, 0.7984, 0.5367], ["O", 0.1517, 0.1847, 0.7393], ["O", 0.8765, 0.8315, 0.9692], ["O", 0.306, 0.5099, 0.8781], ["O", 0.5045, 0.4845, 0.6941], ["O", 0.0394, 0.5343, 0.4682], ["Zr", 0.8724, 0.632, 0.688], ["O", 0.0236, 0.0016, 0.4718], ["La", 0.4624, 0.9038, 0.6576], ["La", 0.921, 0.0468, 0.6275], ["O", 0.9156, 0.51, 0.7318], ["O", 0.8534, 0.0955, 0.8756], ["O", 0.2593, 0.8827, 0.6673], ["La", 0.4152, 0.9155, 0.8955], ["O", 0.6185, 0.143, 0.5417], ["Zr", 0.5142, 0.9771, 0.5348], ["O", 0.2221, 0.2261, 0.4737], ["La", 0.0457, 0.4225, 0.5292], ["O", 0.8208, 0.493, 0.6454], ["Zr", 0.8143, 0.8778, 0.9072], ["Zr", 0.3762, 0.5677, 0.8182], ["O", 0.8463, 0.5434, 0.8244], ["La", 0.2711, 0.1067, 0.8022], ["Zr", 0.5184, 0.284, 0.8384], ["Zr", 0.351, 0.8167, 0.7675], ["O", 0.4282, 0.9228, 0.8148], ["O", 0.7819, 0.6728, 0.5448], ["La", 0.4948, 0.5372, 0.9202], ["O", 0.1183, 0.1245, 0.9852], ["La", 0.6253, 0.0205, 0.8086], ["O", 0.2265, 0.6975, 0.5908], ["Zr", 0.2479, 0.2596, 0.626], ["O", 0.416, 0.2791, 0.6015], ["La", 0.4848, 0.2885, 0.7206], ["Zr", 0.8974, 0.5305, 0.8864], ["Zr", 0.0354, 0.7181, 0.5935], ["Zr", 0.173, 0.604, 0.9183], ["Zr", 0.5593, 0.6516, 0.7152], ["O", 0.6734, 0.8839, 0.8661], ["O", 0.6397, 0.3836, 0.6131], ["O", 0.9941, 0.9002, 0.8939], ["O", 0.4686, 0.6653, 0.7749], ["O", 0.7089, 0.2798, 0.8117], ["O", 0.0286, 0.6683, 0.6553], ["O", 0.802, 0.6918, 0.8929], ["O", 0.9471, 0.7494, 0.7304], ["O", 0.7054, 0.3391, 0.7231], ["O", 0.4791, 0.9958, 0.4733], ["O", 0.6624, 0.8796, 0.5265], ["La", 0.236, 0.6517, 0.67], ["O", 0.0758, 0.4444, 0.9016], ["O", 0.8908, 0.0885, 0.7812], ["O", 0.4211, 0.3526, 0.9841], ["O", 0.1211, 0.1137, 0.6397], ["O", 0.9059, 0.0536, 0.5526], ["O", 0.203, 0.4681, 0.8044], ["O", 0.2483, 0.7631, 0.9022], ["O", 0.2615, 0.4266, 0.6484], ["O", 0.7514, 0.8657, 0.7793], ["O", 0.5067, 0.6358, 0.8587], ["O", 0.4739, 0.1696, 0.783], ["Zr", 0.9754, 0.1924, 0.735], ["O", 0.2147, 0.9856, 0.8609], ["Zr", 0.5785, 0.1905, 0.6022], ["O", 0.268, 0.7623, 0.4751], ["Zr", 0.7541, 0.3199, 0.6617], ["O", 0.8585, 0.3513, 0.8752], ["O", 0.286, 0.0086, 0.945], ["O", 0.4578, 0.781, 0.5398], ["O", 0.7497, 0.2022, 0.4722], ["O", 0.5234, 0.5642, 0.4757], ["Zr", 0.918, 0.9042, 0.7602], ["La", 0.1315, 0.105, 0.5235], ["La", 0.873, 0.8617, 0.5191], ["O", 0.3763, 0.3885, 0.443], ["O", 0.5909, 0.5691, 0.5664], ["O", 0.9073, 0.2319, 0.6792], ["O", 0.5551, 0.1201, 0.867], ["O", 0.516, 0.0146, 0.5995], ["O", 0.686, 0.5832, 0.7586], ["O", 0.6154, 0.6169, 0.984], ["Zr", 0.7711, 0.52, 0.5816], ["O", 0.6012, 0.1643, 0.9838], ["O", 0.9403, 0.323, 0.7792], ["Zr", 0.888, 0.221, 0.8316], ["O", 0.0496, 0.6582, 0.9615], ["Zr", 0.1938, 0.0359, 0.6935], ["Zr", 0.1864, 0.3739, 0.8555], ["Zr", 0.1284, 0.8201, 0.8565], ["O", 0.8746, 0.3832, 0.4364], ["O", 0.9943, 0.0093, 0.7101], ["O", 0.4672, 0.4204, 0.798], ["O", 0.7845, 0.4706, 0.9453]]}, "structure_after_r2scan": {"lattice_angstrom": [[10.99, 0.0, 0.0], [0.0, 10.99, 0.0], [0.0, 0.0, 32.258]], "sites_fractional": [["Si", 0.9757, 0.9744, 0.4258], ["Si", 0.2766, 0.2785, 0.4316], ["Si", 0.9789, 0.4855, 0.4269], ["Si", 0.2957, 0.7945, 0.4273], ["Si", 0.4455, 0.9622, 0.4261], ["Si", 0.7804, 0.2684, 0.4297], ["Si", 0.4764, 0.497, 0.4335], ["Si", 0.7652, 0.7659, 0.4228], ["Ge", 0.1263, 0.3745, 0.3854], ["Si", 0.3736, 0.1297, 0.3856], ["Ge", 0.1282, 0.8712, 0.3854], ["Si", 0.3775, 0.6329, 0.3854], ["Ge", 0.6217, 0.3756, 0.3901], ["Si", 0.8795, 0.1279, 0.3842], ["Ge", 0.6137, 0.8778, 0.3847], ["Si", 0.877, 0.6254, 0.3819], ["Si", 0.003, 0.2493, 0.3413], ["Ge", 0.2495, 0.0046, 0.3413], ["Si", 0.0025, 0.7489, 0.3412], ["Ge", 0.2517, 0.5047, 0.3425], ["Si", 0.5018, 0.2506, 0.3434], ["Ge", 0.7489, 0.0033, 0.3422], ["Si", 0.4999, 0.7482, 0.3404], ["Ge", 0.7463, 0.498, 0.3421], ["Si", 0.1236, 0.1264, 0.2981], ["Si", 0.3764, 0.3736, 0.2981], ["Si", 0.1236, 0.6264, 0.2981], ["Si", 0.3764, 0.8736, 0.2981], ["Si", 0.6236, 0.1264, 0.2981], ["Si", 0.8764, 0.3736, 0.2981], ["Si", 0.6236, 0.6264, 0.2981], ["Si", 0.8764, 0.8736, 0.2981], ["Si", 0.9986, 0.0014, 0.2565], ["Si", 0.2514, 0.2486, 0.2565], ["Si", 0.9986, 0.5014, 0.2565], ["Si", 0.2514, 0.7486, 0.2565], ["Si", 0.4986, 0.0014, 0.2565], ["Si", 0.7514, 0.2486, 0.2565], ["Si", 0.4986, 0.5014, 0.2565], ["Si", 0.7514, 0.7486, 0.2565], ["Ge", 0.1236, 0.3736, 0.2139], ["Si", 0.3764, 0.1264, 0.2139], ["Ge", 0.1236, 0.8736, 0.2139], ["Si", 0.3764, 0.6264, 0.2139], ["Ge", 0.6236, 0.3736, 0.2139], ["Si", 0.8764, 0.1264, 0.2139], ["Ge", 0.6236, 0.8736, 0.2139], ["Si", 0.8764, 0.6264, 0.2139], ["Si", 0.9986, 0.2486, 0.1703], ["Ge", 0.2514, 0.0014, 0.1703], ["Si", 0.9986, 0.7486, 0.1703], ["Ge", 0.2514, 0.5014, 0.1703], ["Si", 0.4986, 0.2486, 0.1703], ["Ge", 0.7514, 0.0014, 0.1703], ["Si", 0.4986, 0.7486, 0.1703], ["Ge", 0.7514, 0.5014, 0.1703], ["Si", 0.1236, 0.1264, 0.1278], ["Si", 0.3764, 0.3736, 0.1278], ["Si", 0.1236, 0.6264, 0.1278], ["Si", 0.3764, 0.8736, 0.1278], ["Si", 0.6236, 0.1264, 0.1278], ["Si", 0.8764, 0.3736, 0.1278], ["Si", 0.6236, 0.6264, 0.1278], ["Si", 0.8764, 0.8736, 0.1278], ["Si", 0.001, 0.9941, 0.0838], ["Si", 0.2448, 0.2504, 0.086], ["Si", 0.0008, 0.5, 0.0838], ["Si", 0.2479, 0.7487, 0.0838], ["Si", 0.4973, 0.9986, 0.0867], ["Si", 0.7544, 0.2488, 0.0873], ["Si", 0.5056, 0.5007, 0.0882], ["Si", 0.7492, 0.7521, 0.0851], ["Ge", 0.1171, 0.3654, 0.038], ["Si", 0.3731, 0.1248, 0.0467], ["Ge", 0.1185, 0.864, 0.0357], ["Si", 0.3869, 0.6252, 0.0462], ["Ge", 0.6357, 0.3796, 0.0458], ["Si", 0.8704, 0.1225, 0.0441], ["Ge", 0.6159, 0.8739, 0.0412], ["Si", 0.8765, 0.6302, 0.0431], ["Si", 0.0037, 0.2141, 0.9975], ["Ge", 0.2447, 0.016, 0.9978], ["Si", 0.972, 0.7476, 0.9925], ["Ge", 0.2999, 0.4608, 0.0071], ["Si", 0.5022, 0.2523, 0.0108], ["Ge", 0.7109, 0.0341, 0.9998], ["Si", 0.518, 0.7271, 0.9987], ["Ge", 0.7453, 0.5177, 0.9969], ["O", 0.6031, 0.1942, 0.6663], ["O", 0.4814, 0.8333, 0.7216], ["O", 0.9371, 0.2248, 0.9535], ["O", 0.7218, 0.7158, 0.4663], ["O", 0.0205, 0.8393, 0.803], ["O", 0.3281, 0.2655, 0.8525], ["Zr", 0.7785, 0.4341, 0.7711], ["O", 0.7337, 0.0123, 0.9463], ["O", 0.2509, 0.7349, 0.8178], ["La", 0.4557, 0.496, 0.6183], ["La", 0.7206, 0.2318, 0.9182], ["O", 0.436, 0.6827, 0.6567], ["La", 0.6717, 0.7016, 0.8238], ["O", 0.866, 0.8732, 0.4335], ["O", 0.3285, 0.1497, 0.678], ["O", 0.9701, 0.2473, 0.5097], ["Zr", 0.803, 0.2049, 0.5335], ["O", 0.0761, 0.2168, 0.8479], ["O", 0.7714, 0.1947, 0.6054], ["O", 0.5753, 0.3835, 0.8901], ["La", 0.0825, 0.0887, 0.9094], ["O", 0.6942, 0.7055, 0.6815], ["O", 0.4685, 0.7718, 0.9544], ["La", 0.0565, 0.6254, 0.7786], ["O", 0.8127, 0.387, 0.546], ["O", 0.3027, 0.9725, 0.5424], ["O", 0.9581, 0.5627, 0.5772], ["O", 0.1584, 0.2789, 0.5711], ["O", 0.2481, 0.9637, 0.7502], ["Zr", 0.6037, 0.6897, 0.5184], ["O", 0.2891, 0.5366, 0.9593], ["O", 0.0751, 0.8136, 0.5387], ["O", 0.0397, 0.6495, 0.8674], ["O", 0.9094, 0.8515, 0.6019], ["O", 0.2312, 0.6839, 0.7395], ["Zr", 0.2625, 0.7986, 0.537], ["O", 0.1452, 0.1846, 0.7405], ["O", 0.8715, 0.8282, 0.9691], ["O", 0.3006, 0.5096, 0.8789], ["O", 0.5, 0.4802, 0.6946], ["O", 0.0385, 0.5344, 0.4683], ["Zr", 0.8611, 0.6323, 0.6894], ["O", 0.019, 0.0009, 0.4718], ["La", 0.4488, 0.8916, 0.6536], ["La", 0.9169, 0.049, 0.6279], ["O", 0.9157, 0.5125, 0.7325], ["O", 0.8318, 0.0926, 0.8706], ["O", 0.2463, 0.8825, 0.6668], ["La", 0.4122, 0.8905, 0.8932], ["O", 0.613, 0.1437, 0.5418], ["Zr", 0.508, 0.9788, 0.535], ["O", 0.2209, 0.2253, 0.4729], ["La", 0.0405, 0.4237, 0.5307], ["O", 0.8139, 0.4942, 0.6456], ["Zr", 0.8065, 0.8772, 0.9078], ["Zr", 0.3672, 0.5793, 0.8206], ["O", 0.8349, 0.5439, 0.8248], ["La", 0.2742, 0.1055, 0.8031], ["Zr", 0.5165, 0.2958, 0.8382], ["Zr", 0.3517, 0.8212, 0.7673], ["O", 0.4288, 0.9292, 0.8138], ["O", 0.7731, 0.6749, 0.5454], ["La", 0.4887, 0.5417, 0.9219], ["O", 0.1192, 0.1239, 0.9863], ["La", 0.6359, 0.0323, 0.8142], ["O", 0.2192, 0.6983, 0.591], ["Zr", 0.241, 0.2605, 0.626], ["O", 0.41, 0.2778, 0.6021], ["La", 0.4826, 0.2824, 0.7193], ["Zr", 0.8887, 0.531, 0.8865], ["Zr", 0.0288, 0.7186, 0.5942], ["Zr", 0.1645, 0.6007, 0.9186], ["Zr", 0.5516, 0.6492, 0.7152], ["O", 0.6564, 0.8837, 0.8697], ["O", 0.6349, 0.3824, 0.6125], ["O", 0.9866, 0.9059, 0.8939], ["O", 0.4723, 0.6729, 0.7781], ["O", 0.7069, 0.2887, 0.8115], ["O", 0.0162, 0.6683, 0.6555], ["O", 0.7947, 0.694, 0.8925], ["O", 0.9358, 0.7538, 0.7301], ["O", 0.7059, 0.339, 0.7227], ["O", 0.4734, 0.9992, 0.4731], ["O", 0.655, 0.8803, 0.5254], ["La", 0.2236, 0.6478, 0.6712], ["O", 0.0695, 0.4448, 0.9004], ["O", 0.8795, 0.0925, 0.7801], ["O", 0.416, 0.3512, 0.9849], ["O", 0.1161, 0.115, 0.6391], ["O", 0.9037, 0.0571, 0.5522], ["O", 0.1984, 0.4759, 0.8051], ["O", 0.2383, 0.7601, 0.9025], ["O", 0.2522, 0.428, 0.6475], ["O", 0.747, 0.8679, 0.7829], ["O", 0.4874, 0.6612, 0.8632], ["O", 0.4757, 0.1792, 0.7846], ["Zr", 0.9694, 0.1958, 0.7349], ["O", 0.2113, 0.9826, 0.861], ["Zr", 0.5736, 0.1915, 0.6023], ["O", 0.2659, 0.7606, 0.4748], ["Zr", 0.7512, 0.3204, 0.6616], ["O", 0.8547, 0.35, 0.8761], ["O", 0.2827, 0.0038, 0.9451], ["O", 0.4513, 0.7828, 0.5406], ["O", 0.7441, 0.2038, 0.472], ["O", 0.5188, 0.5666, 0.4743], ["Zr", 0.911, 0.9078, 0.7607], ["La", 0.1247, 0.1071, 0.5242], ["La", 0.8677, 0.8635, 0.521], ["O", 0.3747, 0.3886, 0.4406], ["O", 0.5828, 0.569, 0.5657], ["O", 0.9046, 0.2328, 0.6781], ["O", 0.5654, 0.1395, 0.87], ["O", 0.5111, 0.0148, 0.5993], ["O", 0.6861, 0.586, 0.756], ["O", 0.6138, 0.6171, 0.9853], ["Zr", 0.7629, 0.5205, 0.582], ["O", 0.599, 0.1646, 0.9848], ["O", 0.9384, 0.326, 0.7798], ["Zr", 0.8867, 0.2247, 0.8319], ["O", 0.0427, 0.6539, 0.9622], ["Zr", 0.1877, 0.0379, 0.6938], ["Zr", 0.1827, 0.3752, 0.8547], ["Zr", 0.1182, 0.8212, 0.8569], ["O", 0.873, 0.3836, 0.4357], ["O", 0.9894, 0.0119, 0.71], ["O", 0.4677, 0.4378, 0.8016], ["O", 0.7826, 0.4738, 0.9459]]}, "definitions": "The barrier for holes is the channel's valence edge less the insulator's, and that for electrons is the insulator's conduction edge less the channel's. By our own rule, the glass's valence edge passes over one filled level for every 20 anions, which in oxides usually puts it 0.2 to 0.7 eV under the highest, and with nitrogen can put it further. Its conduction edge passes over up to as many empty levels that are spread over fewer than ten atoms.", "notes_on_the_results": {"why_null": "On silicon, melts by this potential put the conduction edges of Al₂O₃, AlN and ZrO₂ 0.9 to 1.7 eV below those from internal photoemission. Si₃Ge wasn't compared, but its faces are mostly silicon, so its barriers are left null too where the cations are mostly Al or mostly Zr."}, "run_times": ["r²SCAN and HSE06 on the channel's crystal in our DFT code (8 atoms): 120 s on 16 vCPUs (Intel Xeon).", "melt, quench and vibrations of the glass with PET-MAD, 6 runs (98 atoms): 708 to 824 s each on 4 vCPUs (Intel Xeon).", "r²SCAN relaxation of the glass in our DFT code, 6 runs (98 atoms): 171 to 575 s each on 16 vCPUs (AMD EPYC, Intel Xeon).", "levels of the glass in our DFT code, once with HSE06 and twice with dielectric-dependent PBE0, 6 runs (98 atoms): 228 to 655 s each on 16 vCPUs (AMD EPYC, Intel Xeon).", "melt and quench of the insulator on the channel with PET-MAD, 10 runs (216 atoms): 676 to 1,160 s each on 16 vCPUs (AMD EPYC, Intel Xeon).", "r²SCAN relaxation of the stack in our DFT code, 10 runs (216 atoms): 149 to 598 s each on 16 vCPUs (AMD EPYC, Intel Xeon)."]}